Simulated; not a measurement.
{"formula": "La2Co2Si2C", "space_group": "C2/m", "property": "relaxed structure and formation energy", "method": {"name": "r²SCAN", "program": "dft", "known_error": "On magnetic metals in our tests, it missed measured formation enthalpies by 0.08 eV per atom and volumes by 2% on average. Its competing phases and elements may have used any of our builds. Put on one zero, their energies agreed within 0.13 meV per atom in nine of ten, but about one magnetic run in fifty ended in another state."}, "notes": ["A learned potential took the relaxation's first steps, and DFT finished it. No distortion of lower symmetry was looked for, except any that an order of spins or orbitals brings, so the crystal may be unstable against one.", "The hull is built from a list of measured and predicted phases of these elements, in the same method. Most of those were relaxed by a learned potential and then loosely by DFT, which in a few left the potential's cell as it was.", "In our tests the cohesive energies of 22 transition metals missed by 0.4 eV per atom on average, and a compound carries its elements' errors in proportion.", "The states at the Fermi level are averaged over about 0.1 eV.", "Our list of phases has no other structure of this formula, so none was compared.", "r²SCAN puts the magnetic metals Cr, Fe and Co too low in energy beside many of their compounds, so one that has been made can seem unstable, most of all where that element is among its competing phases. In our tests, the formation energies of CoSb, Co₂P, Zr₂Co, HfCo₂, FeGe, FeSi and Cr₃Si lay about 0.1 to 0.2 eV per atom above measured ones, but those of Pt's alloys with Cr or Fe (CrPt₃, FePt, FePt₃ and Fe₃Pt) lay about as far below.", "r²SCAN can give a metal moments that are too large, or that the real one lacks, and can choose the wrong order."], "values": {"formation_energy_eV_per_atom": -0.569, "energy_above_hull_meV_per_atom": 9, "cohesive_energy_eV_per_atom": 5.46, "band_gap_eV": 0.0, "states_at_fermi_level_per_eV_per_atom": 0.5, "unenhanced_sommerfeld_coefficient_mJ_per_K2_per_mol_of_atoms": 1.17, "density_g_per_cm3": 6.21, "volume_Å3_per_atom": 17.73, "magnetic_order": "antiferromagnetic", "kind_of_order_is_decided_in_this_method": true, "net_moment_μB_per_formula_unit": 0.0, "dimensions_of_bonding": 3, "is_polar": false, "nearest_neighbours_Å": {"Co–C": 1.78, "Co–Si": 2.28, "La–C": 2.74}, "neighbours": {"La": "2 C at 2.74 Å (93° apart), 6 Si at 3.03 to 3.56 Å, 6 Co at 3.12 to 3.52 Å and 6 La at 3.64 to 3.98 Å", "Co": "1 C at 1.78 Å, 3 Si (1 at 2.28 and 2 at 2.31 Å), 2 Co at 2.95 Å and 6 La at 3.12 to 3.52 Å", "Si": "3 Co (1 at 2.28 and 2 at 2.31 Å) and 5 La (1 at 3.03, 2 at 3.20 and 2 at 3.25 Å) [1 more La at 3.56 Å]", "C": "2 Co at 1.78 Å (180° apart) and 4 La at 2.74 Å [CCo₂La₄ octahedron, angles 85 to 95°]"}, "shortest_distances_of_other_pairs_Å": {"Si–Si": 3.51}, "lowest_mixture_of_other_formulas": [{"formula": "LaCo2Si2", "space_group": "I4/mmm", "share_of_atoms": 0.417, "formation_energy_eV_per_atom": -0.653, "structure_is_from": "the Materials Project"}, {"formula": "LaCoSi", "space_group": "P4/nmm", "share_of_atoms": 0.286, "formation_energy_eV_per_atom": -0.642, "structure_is_from": "the Materials Project"}, {"formula": "La7Co2C12", "space_group": "P-3", "share_of_atoms": 0.25, "formation_energy_eV_per_atom": -0.336, "structure_is_from": "our own calculations"}, {"formula": "LaSi", "space_group": "Cmcm", "share_of_atoms": 0.048, "formation_energy_eV_per_atom": -0.809, "structure_is_from": "the Materials Project"}], "energy_above_that_mixture_meV_per_atom": 9}, "structure": {"cell": {"a": 10.983, "b": 3.981, "c": 7.098, "beta": 126.91}, "sites": [["La", "4i", 0.4406, 0, 0.6902], ["Co", "4i", 0.1847, 0, 0.0701], ["Si", "4i", 0.1921, 0, 0.7556], ["C", "2a", 0, 0, 0]], "relaxed_in": "r²SCAN", "before_relaxation": {"source": "a calculated one from the Alexandria database", "space_group": "C2/m", "cell": {"a": 10.984, "b": 3.99, "c": 7.115, "beta": 127.46}, "sites": [["La", "4i", 0.4387, 0, 0.6909], ["Co", "4i", 0.1866, 0, 0.0702], ["Si", "4i", 0.1869, 0, 0.7475], ["C", "2a", 0, 0, 0]]}}, "notes_on_the_results": {"notes": ["The formation energy is relative to double hcp La, ferromagnetic fcc Co (lower in r²SCAN than its usual form), diamond Si and graphite."]}, "run_times": {"relaxation_and_ground_state": ["The learned potential PET-OMat, first guess at the structure, which DFT may not use (7 atoms): 10 s on 4 vCPUs (Intel Xeon).", "r²SCAN single point, 2 runs (7 atoms): 10 s (360 k-points, light settings) and 12 s (72 k-points, spin-polarised) on 4 vCPUs (AMD EPYC).", "r²SCAN single point, 22 runs: from 10 s (7 atoms, 360 k-points, spin-polarised, light settings) to 92 s (14 atoms, 480 k-points, spin-polarised) on 16 vCPUs (AMD EPYC), summing to 7.3 min.", "r²SCAN relaxation, 4 runs: from 11 s (7 atoms, 360 k-points, 6 steps) to 39 s (14 atoms, 180 k-points, spin-polarised, 6 steps) on 16 vCPUs (AMD EPYC), summing to 96 s.", "r²SCAN single point (7 atoms, 360 k-points, spin-polarised, light settings): 71 s on 16 vCPUs (AMD EPYC).", "r²SCAN single point with band energies (14 atoms, 480 k-points, bands at 469 k-points, spin-polarised): 1.8 min on 16 vCPUs (AMD EPYC).", "Together these used 3.2 vCPU-hours."]}}